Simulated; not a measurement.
{"formula": "Mg2Zr", "space_group": "I4/mmm", "property": "magnetic moments under pressure", "method": {"name": "r²SCAN, from cells of slightly less and more volume with the shape and atoms relaxed, at 0 K", "program": "dft", "known_error": "In our tests of r²SCAN on three strongly magnetic metals, the net moment's fall with pressure was within 12% of the measured one in two of them, but three times too small in YFe₂, and in 29 crystals whose d ln m/d ln V was 1 or more, another meta-GGA found no magnetic order in half, and typically differed by a factor of two in the rest."}, "notes": ["The remaining notes are on the crystal's structure and ground state.", "r²SCAN can give a metal moments that are too large, or that the real one lacks, and can choose the wrong order."], "caution": "The crystal's structure or ground state is in some doubt; see the notes after the results.", "values": {"log_moment_slope_with_log_volume": 0.89, "hydrostatic_bulk_modulus_GPa": 56.9}, "structure": {"cell": {"a": 3.187, "c": 13.158}, "sites": [["Mg", "4e", 0, 0, 0.3319], ["Zr", "2a", 0, 0, 0]], "relaxed_in": "r²SCAN", "starting_structure": "a calculated one from the Alexandria database"}, "ground_state": {"method": "r²SCAN", "program": "dft", "energy_above_hull_meV_per_atom": 12, "magnetic_order": "antiferromagnetic"}, "notes_on_the_results": {"notes": ["With 2% less and more volume (steps of 0.02 in ln V), and the shape and atoms relaxed, in the same magnetic order, the pressure changes by +1.18 and −1.09 GPa, which is a bulk modulus of 56.9 GPa. Each 1% of volume changes a by 0.27% and c by 0.46%.", "The integral of the spin density's size, which is 0.26 μB per atom, changes by −1.78% when squeezed and by +1.79% when stretched, so d ln m/d ln V is 0.89.", "The remaining notes are on the crystal's structure and ground state.", "In its magnetic order, a distortion strains the crystal by up to 0.5% and shifts atoms by up to 0.03 Å, which is averaged out in the structure that is given."]}, "run_times": {"this_property": ["r²SCAN relaxation in a fixed cell, 9 runs (12 atoms, 400 k-points, spin-polarised): from 35 s to 53 s (both of those: 3 steps) on 16 vCPUs (AMD EPYC), summing to 6.4 min."]}}